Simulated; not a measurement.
{"formula": "KMgH9C2O10", "space_group": "P-1", "property": "Seebeck coefficient against doping and temperature", "of": {"carriers": "electrons"}, "method": {"name": "Boltzmann equation at a constant relaxation time, on HSE06's bands with spin–orbit coupling, as our own script fitted them to its levels and r²SCAN's", "program": "The DFT code and BoltzTraP2 26.3.1", "known_error": "In our only tests with gaps over 1 eV in r²SCAN, on three oxides and TiCoSb, whose gaps reach 2.2 eV, it fell short of all 14 measured coefficients, typically by a third."}, "notes": ["BoltzTraP2 interpolated the bands from 175 k-points that symmetry leaves distinct, and misses further points near the edges by about 1 meV.", "Each mass is that of one parabolic band with as many electrons and the same conductivity or Seebeck coefficient.", "The values without an axis are for grains of all orientations side by side. In so low a symmetry the axes are the conductivity's principal ones, which are found anew at each doping and temperature.", "While one sign of carrier conducts, the coefficient depends on how the relaxation time changes with energy, and not on its length. The second set of values has scattering in proportion to the density of states, which in doped crystals missed measurements by more, nearly always falling short, and sometimes had the wrong sign.", "The highest power factor is sought among the dopings of 10¹⁷ to 10²¹ per cm³ that give the coefficient the carriers' own sign, and leave the Fermi level within 0.5 eV of the gap.", "Doping only moves the Fermi level in the static crystal's bands, which is crude at 10²¹ per cm³. Phonon drag and polarons are left out, and whether the crystal can be so doped or so heated isn't calculated.", "The remaining notes are on the crystal's structure and ground state.", "The gap in r²SCAN is typically 20 to 30% too narrow, by our tests."], "caution": "Some of these results are doubtful; see the notes after them.", "values": {"net_doping_per_cm3": [1e+18, 1e+19, 1e+20, 1e+21], "seebeck_coefficient_microvolt_per_K": {"300 K": [-425, -233, -79, null], "600 K": [-515, -319, -140, null], "900 K": [-569, -372, -185, null]}, "seebeck_coefficient_with_scattering_by_density_of_states_microvolt_per_K": {"300 K": [-377, -189, -52, null], "600 K": [-467, -272, -102, null], "900 K": [-519, -322, -140, null]}, "seebeck_coefficient_by_axis_microvolt_per_K": {"best conducting": {"300 K": [-425, -233, -79, null], "600 K": [-516, -319, -142, null], "900 K": [-570, -373, -186, null]}, "second": {"300 K": [-425, -232, -79, null], "600 K": [-515, -319, -141, null], "900 K": [-570, -373, -187, null]}, "third": {"300 K": [-425, -233, -79, null], "600 K": [-515, -318, -139, null], "900 K": [-566, -369, -180, null]}}, "conductivity_over_relaxation_time_1e18_per_ohm_m_s": {"300 K": [0.047, 0.47, 4.6, null], "600 K": [0.046, 0.46, 4.5, null], "900 K": [0.045, 0.45, 4.4, null]}, "conductivity_over_relaxation_time_by_axis_1e18_per_ohm_m_s": {"best conducting": {"300 K": [0.049, 0.49, 4.7, null], "600 K": [0.047, 0.47, 4.6, null], "900 K": [0.046, 0.46, 4.5, null]}, "second": {"300 K": [0.048, 0.48, 4.6, null], "600 K": [0.047, 0.47, 4.5, null], "900 K": [0.046, 0.45, 4.5, null]}, "third": {"300 K": [0.045, 0.45, 4.4, null], "600 K": [0.044, 0.44, 4.3, null], "900 K": [0.042, 0.42, 4.1, null]}}, "fermi_level_above_the_conduction_band_bottom_eV": {"300 K": [-0.06, 0.0, 0.13, null], "600 K": [-0.18, -0.06, 0.11, null], "900 K": [-0.32, -0.14, 0.08, null]}, "conductivity_mass_in_electron_masses": {"300 K": [0.6, 0.6, 0.62, null], "600 K": [0.61, 0.61, 0.63, null], "900 K": [0.63, 0.63, 0.64, null]}, "seebeck_mass_in_electron_masses": {"300 K": [0.59, 0.59, 0.59, null], "600 K": [0.59, 0.59, 0.6, null], "900 K": [0.6, 0.6, 0.6, null]}, "highest_power_factor_over_relaxation_time_1e10_W_per_m_K2_s": {"300 K": 3.2, "600 K": 8.9, "900 K": 16}, "doping_at_that_power_factor_per_cm3": {"300 K": 4e+19, "600 K": 1e+20, "900 K": 2e+20}, "seebeck_coefficient_at_that_power_factor_microvolt_per_K": {"300 K": -131, "600 K": -131, "900 K": -139}, "gap_of_these_bands_eV": 7.03}, "structure": {"cell": {"a": 5.305, "b": 6.669, "c": 6.985, "alpha": 116.32, "beta": 90.55, "gamma": 107.5}, "sites": [["K", "1a", 0, 0, 0], ["Mg", "1h", 0.5, 0.5, 0.5], ["H", "1c", 0, 0.5, 0], ["H", "2i", 0.0034, 0.668, 0.4256], ["H", "2i", 0.195, 0.2061, 0.5991], ["H", "2i", 0.3639, 0.7472, 0.8734], ["H", "2i", 0.4245, 0.9176, 0.7609], ["C", "2i", 0.3722, 0.6938, 0.2024], ["O", "2i", 0.1374, 0.2714, 0.51], ["O", "2i", 0.1983, 0.6721, 0.0524], ["O", "2i", 0.2927, 0.5681, 0.2986], ["O", "2i", 0.3919, 0.1597, 0.7564], ["O", "2i", 0.4629, 0.7847, 0.7682]], "relaxed_in": "r²SCAN", "starting_structure": "a calculated one from the Materials Project"}, "ground_state": {"method": "r²SCAN", "program": "dft", "energy_above_hull_meV_per_atom": 1, "magnetic_order": "none"}, "notes_on_the_results": {"notes": ["The bands are r²SCAN's, corrected by a fit to HSE06's own levels at 46 k-points. Near the edges the fit misses a point that is left out of it by about 2 meV, on average.", "The bands have a gap of 7.03 eV, against a gap of 5.79 eV in r²SCAN with spin–orbit coupling.", "Within 0.3 eV of their bottom, the conduction bands have minima at Γ (one valley).", "A null Seebeck coefficient at one doping is where the Fermi level would lie over 0.5 eV beyond the gap, which wasn't calculated."]}, "run_times": {"this_property": ["r²SCAN+SOC single point with band energies, 5 runs (23 atoms, 60 k-points): from 9 s (bands at 7 k-points) to 38 s (bands at 102 k-points) on 16 vCPUs (AMD EPYC), summing to 1.8 min.", "Gaussian-process model of a hybrid's correction to the bands, 3 runs: 1 to 2 s each on 4 vCPUs (AMD EPYC), summing to 4 s.", "HSE06+SOC single point with band energies, 2 runs (23 atoms, 24 k-points, light settings): 71 s (bands at 14 k-points) and 77 s (bands at 18 k-points) on 16 vCPUs (AMD EPYC).", "BoltzTraP2, band interpolation and Boltzmann transport (23 atoms, 8 bands, 175 irreducible k-points): 6 s on 4 vCPUs (AMD EPYC).", "BoltzTraP2, band interpolation and search for valleys (23 atoms, 8 bands, 175 irreducible k-points): 3 s on 4 vCPUs (AMD EPYC).", "Together these used 70 vCPU-minutes."]}}